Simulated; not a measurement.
{"material": "Fd-3m YPt₂(110) on Fm-3m TiN(100)", "family": "joints between two conductors", "design": {"substrate": "TiN", "film": "YPt2", "fit": 1}, "method": "One abrupt interface between two stoichiometric slabs in vacuum, at 0 K, with the film strained to the substrate. Each crystal was relaxed beforehand in r²SCAN+rVV10 in VASP. The learned potential PET-MAD ranked its faces and endings, and with D3 chose the arrangement, and but for a ferromagnet set the film's thinning and inner displacements and each slab's far face, which DFT holds as they are. r²SCAN+rVV10 in our DFT code (PAW, 480 eV, dipole correction) relaxed up to 6 Å on each side of the interface, and the same atoms of each slab alone, for up to three pairs of endings. The values are those of the pair with the highest work of separation less what its two cuts cost in the potential.", "check_against_measurements": {"summary": "The works were compared with published values for 30 pairs. The 6 pairs of solid elements, whose values rest on estimated surface energies, were 0.27 J/m² off (root mean square), but the 24 of a metal on a carbide, nitride or boride, mostly measured as liquid drops and then raised by 28% (the median by which the solid metals' calculated surface energies exceed their liquids' measured surface tensions), were 1.3 J/m² too high on average, and their differences hardly beat predicting none (1.15 against 1.26 J/m²). The work functions of 41 faces, nearly all of elements, were 0.31 eV off, and 0.11 eV too low on average. Works between other compounds, and the distance, are unchecked. About a fifth of the library was added after this comparison: most of its magnets, ordered alloys and semimetals, every crystal of over 24 atoms, and those with Pr, Nd or a noble gas.", "properties": {"work of separation": {"bar": "missed, with an error in a change of 1.18 J/m², against a bar of 0.45 and 1.44 for predicting no change", "least_change_taken_as_resolved": "1.45 J/m²"}, "contact potential": {"bar": "missed, with an error in a change of 0.41 eV, against a bar of 0.30 and 0.82 for predicting no change", "least_change_taken_as_resolved": "0.45 eV"}}}, "known_limit": "Where a line on other endings gives only their values, their warnings weren't printed. Such an ending may have a field, charge in its bands, next to no gap or rearranged atoms, as about half of those in a test of junctions did.", "warnings": ["Nothing tests whether the two crystals would react, or whether this interface could be grown. Other faces, endings or oxygen contents can give very different values."], "substrate": {"formula": "TiN", "space_group": "Fm-3m", "lattice_lengths_A": [4.233, 4.233, 4.233], "face": "(100)", "cells_in_the_ending": 1, "outer_planes_before_relaxing": "TiN, TiN at 2.1 Å", "bare_work_function_eV": 2.84}, "film": {"formula": "YPt2", "space_group": "Fd-3m", "lattice_lengths_A": [7.633, 7.633, 7.633], "face": "(110)", "cells_in_the_ending": 1, "outer_planes_before_relaxing": "Pt₂, Y₂Pt₂ at 1.3 Å, Pt₂ at 2.7 Å", "bare_work_function_eV": 4.5}, "fit": "2 cells of YPt₂(110) on 9 of TiN(100), with [1-12] along [011], in 80.6 Å² and 168 atoms; the film is strained by +1.9% and −4.0% in the plane and +1.5% along its normal", "values": {"work_of_separation_J_per_m2": 1.9, "shortest_distance_across_A": 2.18, "contact_potential_eV": 1.66}, "standard_errors": {}, "definitions": {"work_of_separation_J_per_m2": "The energy to part the interface into two relaxed slabs, with the film still strained.", "shortest_distance_across_A": "The shortest distance between an atom of the substrate and one of the film.", "contact_potential_eV": "The film's work function less the substrate's, on the bare faces that join."}, "search": ["the learned potential PET-MAD, with D3's dispersion, relaxed 30 placings of 3 pairs of endings, and has a work of separation of 2.05 J/m² for this one", "TiN ends, before relaxing and in one cell of its face, in TiN, TiN at 2.1 Å", "YPt₂ ends, before relaxing and in one cell of its face, in Pt₂, Y₂Pt₂ at 1.3 Å, Pt₂ at 2.7 Å"], "other_endings": ["in the same DFT with YPt₂ ending in Y₂Pt₂, Pt₂ at 1.3 Å, Y₂Pt₂ at 2.7 Å, which ranks 0.14 J/m² behind: contact potential +0.45 eV and work of separation 1.75 J/m²", "in the same DFT with YPt₂ ending in Pt, Y₂Pt₂ at 1.3 Å, Pt₂ at 2.7 Å, which ranks 0.16 J/m² behind: contact potential +1.26 eV and work of separation 1.65 J/m²"], "bonding": "shortest distance across 2.18 Å (Pt–N, the film's atom first); contacts within 1.17 times their covalent radii and 0.7 Å of both atoms' shortest: Pt–N 5.0 per nm² at 2.18–2.19 Å, Pt–Ti 5.0 per nm² at 2.51–2.59 Å, Y–N 2.5 per nm² at 2.57–2.58 Å", "structure": {"cell_A": [[-8.979, 0.0, 0.0], [-2.993, -8.979, 0.0], [0.0, 0.0, 38.4]], "symbols": "Ti N Ti N Ti N Ti N Ti N Ti N Ti N Ti N Ti N Ti N Ti N Ti N Ti N Ti N Ti N Ti N Ti N Ti N Ti N Ti N Ti N Ti N Ti N Ti N Ti N Ti N Ti N Ti N Ti N Ti N Ti N Ti N Ti N Ti N Ti N Ti N Ti N Ti N Ti N Ti N Ti N Ti N Ti N Ti N Ti N Ti N Ti N Ti N Ti N Ti N Ti N Ti N Ti N Ti N Y Y Pt Pt Pt Pt Y Y Pt Pt Pt Pt Y Y Pt Pt Pt Pt Y Y Pt Pt Pt Pt Y Y Pt Pt Pt Pt Y Y Pt Pt Pt Pt Y Y Pt Pt Pt Pt Y Y Pt Pt Pt Pt Y Y Pt Pt Pt Pt Y Y Pt Pt Pt Pt", "substrate_atoms": 108, "positions_from_the_learned_potential_A": [[-7.48, -4.49, 7.0], [-8.98, -5.99, 6.82], [-8.98, -5.99, 9.0], [-7.48, -4.49, 8.98], [-7.48, -4.49, 11.08], [-8.98, -5.99, 11.11], [-8.98, -5.98, 13.24], [-7.48, -4.49, 13.21], [-7.48, -4.48, 15.33], [-8.97, -5.99, 15.36], [-8.99, -6.01, 17.39], [-7.49, -4.49, 17.49], [-7.48, -1.5, 7.0], [-8.98, -2.99, 6.82], [-8.98, -3.0, 9.0], [-7.48, -1.5, 8.98], [-7.48, -1.5, 11.08], [-8.98, -2.99, 11.11], [-8.98, -2.99, 13.25], [-7.48, -1.5, 13.21], [-7.48, -1.5, 15.34], [-8.98, -2.99, 15.35], [-9.01, -2.97, 17.39], [-7.52, -1.45, 17.56], [-4.49, -4.49, 7.0], [-5.98, -5.99, 6.82], [-5.99, -5.99, 9.0], [-4.49, -4.49, 8.98], [-4.49, -4.49, 11.08], [-5.99, -5.99, 11.11], [-5.99, -5.98, 13.24], [-4.49, -4.49, 13.18], [-4.5, -4.5, 15.29], [-5.99, -5.99, 15.36], [-5.97, -5.96, 17.39], [-4.48, -4.51, 17.34], [-4.49, -1.5, 7.0], [-5.98, -2.99, 6.82], [-5.99, -3.0, 9.0], [-4.49, -1.5, 8.98], [-4.49, -1.5, 11.08], [-5.99, -2.99, 11.11], [-5.99, -2.99, 13.23], [-4.49, -1.5, 13.21], [-4.49, -1.49, 15.34], [-5.99, -2.99, 15.32], [-5.93, -2.97, 17.36], [-4.45, -1.54, 17.56], [-7.48, -7.48, 7.0], [-5.98, -0.0, 6.82], [-5.99, -0.0, 9.0], [-7.48, -7.48, 8.98], [-7.48, -7.48, 11.08], [-5.99, -0.0, 11.11], [-8.98, -8.98, 13.23], [-7.48, -7.48, 13.21], [-7.49, -7.49, 15.33], [-5.98, -0.0, 15.32], [-6.04, -0.03, 17.37], [-7.47, -7.47, 17.49], [-10.48, -4.49, 7.0], [-2.99, -5.99, 6.82], [-3.0, -5.99, 9.0], [-10.48, -4.49, 8.98], [-1.5, -4.49, 11.08], [-2.99, -5.99, 11.11], [-2.99, -5.99, 13.22], [-10.47, -4.49, 13.21], [-10.47, -4.49, 15.31], [-2.99, -5.99, 15.36], [-2.99, -5.98, 17.47], [-10.45, -4.49, 17.46], [-1.5, -1.5, 7.0], [-2.99, -2.99, 6.82], [-3.0, -3.0, 9.0], [-1.5, -1.5, 8.98], [-1.5, -1.5, 11.08], [-2.99, -2.99, 11.11], [-2.99, -2.99, 13.22], [-1.5, -1.5, 13.18], [-1.5, -1.5, 15.29], [-2.99, -3.0, 15.3], [-3.0, -2.99, 17.31], [-1.49, -1.5, 17.39], [-4.49, -7.48, 7.0], [-2.99, -0.0, 6.82], [-3.0, -0.0, 9.0], [-4.49, -7.48, 8.98], [-4.49, -7.48, 11.08], [-2.99, -0.0, 11.11], [-5.99, -8.98, 13.25], [-4.49, -7.48, 13.2], [-4.5, -7.48, 15.31], [-3.0, -0.0, 15.36], [-2.96, -0.03, 17.39], [-4.51, -7.48, 17.47], [-10.48, -7.48, 7.0], [-8.98, -0.0, 6.82], [-0.0, -0.0, 9.0], [-10.48, -7.48, 8.98], [-10.48, -7.48, 11.08], [-0.0, -0.0, 11.11], [-3.0, -8.98, 13.22], [-10.48, -7.48, 13.18], [-10.47, -7.47, 15.29], [-2.99, -8.97, 15.3], [-8.97, -0.0, 17.3], [-10.48, -7.46, 17.34], [-7.63, -1.01, 31.58], [-4.35, -1.97, 31.57], [-1.5, -1.49, 31.17], [-5.99, -8.22, 31.24], [-6.49, -3.55, 30.6], [-8.48, -8.42, 30.61], [-3.01, -0.9, 28.79], [-5.95, -6.59, 28.8], [-5.97, -1.5, 28.89], [-4.49, -3.76, 28.88], [-8.23, -8.22, 27.57], [-6.74, -3.74, 27.57], [-7.5, -0.91, 26.19], [-4.47, -2.07, 26.19], [-1.5, -1.49, 26.19], [-5.99, -8.23, 26.19], [-6.73, -3.73, 24.82], [-8.23, -8.23, 24.82], [-3.07, -1.04, 23.32], [-5.96, -6.65, 23.52], [-5.97, -1.5, 23.66], [-4.51, -3.79, 23.53], [-8.32, -8.45, 22.08], [-6.64, -3.51, 22.06], [-7.63, -1.16, 20.1], [-4.34, -1.84, 20.1], [-1.49, -1.49, 20.77], [-5.98, -8.22, 20.9], [-6.72, -3.96, 19.52], [-8.25, -8.03, 19.53], [-4.63, -5.5, 31.58], [-10.34, -6.46, 31.57], [-7.49, -5.98, 31.17], [-8.98, -3.74, 31.24], [-3.5, -8.04, 30.6], [-2.49, -3.93, 30.61], [-9.0, -5.39, 28.79], [-8.94, -2.1, 28.8], [-2.97, -5.99, 28.89], [-10.48, -8.25, 28.88], [-2.24, -3.73, 27.57], [-3.75, -8.23, 27.57], [-4.51, -5.4, 26.19], [-10.45, -6.56, 26.19], [-7.48, -5.98, 26.19], [-8.98, -3.74, 26.19], [-3.74, -8.22, 24.82], [-2.25, -3.74, 24.82], [-9.0, -5.32, 23.53], [-8.9, -1.95, 23.32], [-2.98, -5.99, 23.47], [-10.46, -8.21, 23.53], [-2.33, -3.72, 22.09], [-3.66, -8.24, 22.09], [-4.53, -5.28, 20.77], [-10.43, -6.7, 20.77], [-7.49, -5.98, 21.18], [-8.98, -3.74, 20.91], [-3.78, -7.88, 19.51], [-2.21, -4.1, 19.51]], "relaxed_positions_A": [[-7.48, -4.49, 7.0], [-8.98, -5.99, 6.82], [-8.98, -5.99, 9.0], [-7.48, -4.49, 8.98], [-7.48, -4.49, 11.08], [-8.98, -5.99, 11.11], [-8.99, -5.99, 13.23], [-7.48, -4.49, 13.21], [-7.48, -4.49, 15.32], [-8.97, -5.99, 15.37], [-9.0, -6.02, 17.39], [-7.5, -4.5, 17.48], [-7.48, -1.5, 7.0], [-8.98, -2.99, 6.82], [-8.98, -3.0, 9.0], [-7.48, -1.5, 8.98], [-7.48, -1.5, 11.08], [-8.98, -2.99, 11.11], [-8.98, -2.99, 13.25], [-7.48, -1.5, 13.19], [-7.48, -1.5, 15.31], [-8.98, -2.99, 15.36], [-9.02, -2.96, 17.37], [-7.52, -1.45, 17.58], [-4.49, -4.49, 7.0], [-5.98, -5.99, 6.82], [-5.99, -5.99, 9.0], [-4.49, -4.49, 8.98], [-4.49, -4.49, 11.08], [-5.99, -5.99, 11.11], [-5.98, -5.99, 13.23], [-4.49, -4.49, 13.18], [-4.5, -4.51, 15.29], [-5.99, -5.98, 15.37], [-5.96, -5.96, 17.39], [-4.48, -4.51, 17.33], [-4.49, -1.5, 7.0], [-5.98, -2.99, 6.82], [-5.99, -3.0, 9.0], [-4.49, -1.5, 8.98], [-4.49, -1.5, 11.08], [-5.99, -2.99, 11.11], [-5.99, -2.99, 13.22], [-4.49, -1.5, 13.19], [-4.49, -1.49, 15.31], [-5.99, -2.99, 15.33], [-5.94, -2.96, 17.36], [-4.46, -1.54, 17.58], [-7.48, -7.48, 7.0], [-5.98, -0.0, 6.82], [-5.99, -0.0, 9.0], [-7.48, -7.48, 8.98], [-7.48, -7.48, 11.08], [-5.99, -0.0, 11.11], [-8.98, -8.98, 13.22], [-7.48, -7.48, 13.21], [-7.49, -7.48, 15.32], [-5.98, -0.0, 15.33], [-6.03, -0.04, 17.36], [-7.47, -7.47, 17.48], [-10.48, -4.49, 7.0], [-2.99, -5.99, 6.82], [-3.0, -5.99, 9.0], [-10.48, -4.49, 8.98], [-1.5, -4.49, 11.08], [-2.99, -5.99, 11.11], [-2.99, -5.99, 13.2], [-10.48, -4.49, 13.2], [-10.48, -4.51, 15.3], [-2.99, -5.99, 15.35], [-2.99, -5.99, 17.48], [-10.46, -4.49, 17.47], [-1.5, -1.5, 7.0], [-2.99, -2.99, 6.82], [-3.0, -3.0, 9.0], [-1.5, -1.5, 8.98], [-1.5, -1.5, 11.08], [-2.99, -2.99, 11.11], [-3.0, -3.01, 13.22], [-1.5, -1.5, 13.18], [-1.5, -1.5, 15.28], [-2.99, -3.0, 15.31], [-3.02, -3.0, 17.32], [-1.5, -1.5, 17.38], [-4.49, -7.48, 7.0], [-2.99, -0.0, 6.82], [-3.0, -0.0, 9.0], [-4.49, -7.48, 8.98], [-4.49, -7.48, 11.08], [-2.99, -0.0, 11.11], [-5.99, -8.99, 13.25], [-4.49, -7.48, 13.2], [-4.49, -7.46, 15.3], [-2.99, -0.0, 15.36], [-2.96, -0.03, 17.37], [-4.51, -7.48, 17.47], [-10.48, -7.48, 7.0], [-8.98, -0.0, 6.82], [-0.0, -0.0, 9.0], [-10.48, -7.48, 8.98], [-10.48, -7.48, 11.08], [-0.0, -0.0, 11.11], [-2.99, -8.97, 13.22], [-10.48, -7.48, 13.18], [-10.47, -7.46, 15.29], [-2.99, -8.98, 15.31], [-8.96, 0.01, 17.32], [-10.48, -7.46, 17.33], [-7.63, -1.01, 31.6], [-4.35, -1.98, 31.59], [-1.5, -1.49, 31.19], [-5.99, -8.23, 31.26], [-6.49, -3.55, 30.62], [-8.48, -8.42, 30.63], [-3.01, -0.9, 28.81], [-5.95, -6.59, 28.81], [-5.97, -1.5, 28.91], [-4.49, -3.76, 28.9], [-8.23, -8.22, 27.59], [-6.74, -3.74, 27.59], [-7.5, -0.91, 26.21], [-4.47, -2.08, 26.21], [-1.5, -1.49, 26.21], [-5.99, -8.23, 26.21], [-6.73, -3.74, 24.84], [-8.24, -8.23, 24.84], [-3.06, -1.02, 23.36], [-5.97, -6.65, 23.58], [-5.97, -1.5, 23.68], [-4.51, -3.79, 23.56], [-8.37, -8.48, 22.04], [-6.59, -3.49, 22.03], [-7.63, -1.16, 20.13], [-4.34, -1.84, 20.13], [-1.49, -1.5, 20.78], [-6.01, -8.25, 20.96], [-6.76, -4.03, 19.48], [-8.2, -7.94, 19.48], [-4.63, -5.5, 31.6], [-10.34, -6.47, 31.59], [-7.49, -5.98, 31.19], [-8.98, -3.74, 31.26], [-3.5, -8.04, 30.62], [-2.49, -3.93, 30.63], [-9.0, -5.39, 28.81], [-8.94, -2.1, 28.81], [-2.97, -5.99, 28.91], [-10.48, -8.25, 28.9], [-2.24, -3.73, 27.59], [-3.75, -8.23, 27.59], [-4.51, -5.4, 26.21], [-10.45, -6.56, 26.21], [-7.48, -5.98, 26.21], [-8.98, -3.74, 26.21], [-3.74, -8.23, 24.84], [-2.25, -3.74, 24.84], [-8.99, -5.32, 23.58], [-8.91, -1.97, 23.36], [-2.98, -5.99, 23.48], [-10.46, -8.23, 23.56], [-2.33, -3.72, 22.1], [-3.66, -8.24, 22.1], [-4.53, -5.29, 20.8], [-10.43, -6.69, 20.81], [-7.48, -5.99, 21.23], [-8.96, -3.72, 20.96], [-3.82, -7.88, 19.51], [-2.17, -4.09, 19.51]], "largest_force_eV_per_A": 0.072}, "run_times": ["structure search with the learned potential PET-MAD and D3 (168 atoms): 226 s on 16 vCPUs (AMD EPYC).", "r²SCAN+rVV10 relaxation of a slab in our DFT code, 7 runs (60 to 168 atoms): 61 to 433 s each on 16 vCPUs (AMD EPYC, Intel Xeon).", "r²SCAN+rVV10 single point of a slab in our DFT code, 7 runs (60 to 168 atoms): 62 to 792 s each on 16 vCPUs (AMD EPYC, Intel Xeon)."]}